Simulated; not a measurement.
{"title": "Cl* + H* → HCl(g), at neighbouring atoms of two dimers in one row (Si–Cl and Si–H) on Si₀.₅Ge₀.₅(001)-2×1, strained to the lattice of Si (−2.0%)", "sort": "recombinative desorption", "process": "epitaxy on Si₀.₅Ge₀.₅ from the vapour, or its doping, pretreatment or contamination", "equation": "Cl* + H* → HCl(g)", "surface": "Si₀.₅Ge₀.₅(001)-2×1, strained to the lattice of Si (−2.0%): rows of dimers, eight to a cell. It is clean but for the reacting site. The site is neighbouring atoms of two dimers in one row (Si and Si), of which the first bears Cl and the second H. In the equation, * marks a group on the surface.", "series": [{"series": "recombinative desorption, as the crystal changes (reaction: Cl* + H* → HCl(g); face: (001)-2×1; cover of the other sites: none; strain: that of growth on Si; at neighbouring atoms of two dimers in one row (Si–Cl and Si–H))", "what_changes": "the crystal", "here": "Si₀.₅Ge₀.₅"}, {"series": "recombinative desorption, as the reaction changes (crystal: Si₀.₅Ge₀.₅; face: (001)-2×1; cover of the other sites: none; site: neighbouring atoms of two dimers in one row; strain: that of growth on Si)", "what_changes": "the reaction", "here": "Cl* + H* → HCl(g), at neighbouring atoms of two dimers in one row (Si–Cl and Si–H)"}, {"series": "recombinative desorption, as the site changes (reaction: Cl* + H* → HCl(g); crystal: Si₀.₅Ge₀.₅; face: (001)-2×1; cover of the other sites: none; strain: that of growth on Si)", "what_changes": "the site", "here": "at neighbouring atoms of two dimers in one row (Si–Cl and Si–H)"}, {"series": "recombinative desorption, as the cover of the other sites changes (reaction: Cl* + H* → HCl(g); crystal: Si₀.₅Ge₀.₅; face: (001)-2×1; strain: that of growth on Si; at neighbouring atoms of two dimers in one row (Si–Cl and Si–H))", "what_changes": "the cover of the other sites", "here": "none"}, {"series": "recombinative desorption, as the site's atoms change (reaction: Cl* + H* → HCl(g); crystal: Si₀.₅Ge₀.₅; face: (001)-2×1; cover of the other sites: none; site: neighbouring atoms of two dimers in one row; strain: that of growth on Si)", "what_changes": "the site's atoms", "here": "at neighbouring atoms of two dimers in one row (Si–Cl and Si–H)"}, {"series": "recombinative desorption, as the strain changes (reaction: Cl* + H* → HCl(g); crystal: Si₀.₅Ge₀.₅; face: (001)-2×1; cover of the other sites: none; at neighbouring atoms of two dimers in one row (Si–Cl and Si–H))", "what_changes": "the strain", "here": "that of growth on Si"}], "method": {"slab": "The slab has 7 atomic layers, and was built, before its strain, at the weighted mean of the r²SCAN+rVV10 lattice constants of Si and Ge. Its atoms are in one fixed random arrangement, apart from the site's, and other arrangements would give other values. Its lowest two layers are held, as is the underside's ending of H. The top's reconstruction and cover were chosen, and weren't tested against others. For this record DFT relaxed all but the 64 held atoms of the slab's 146 (Ge₅₆Si₅₆H₃₃Cl), in a periodic cell of 15.37 by 15.37 Å at 90° (2.36 nm²) that is 25 Å high.", "dft": "Plane-wave PAW DFT in our DFT code, with a cutoff of 510 eV (around which the plane waves fade out), the single k-point (0.25, 0.25), Gaussian smearing of 0.02 eV and a dipole correction. Each gas is one molecule in a box, at the same cutoff. Structures were converged on r²SCAN+rVV10's own forces, to 0.03 eV/Å unless a doubt says otherwise, by our optimiser, in which a learned potential only chooses the next point. Each energy is then a single point with a search for lower electronic states, magnetic ones included. The values in HSE06-D3(BJ), rev-vdW-DF2 and RPBE are such single points on r²SCAN+rVV10's structures, and not those methods' own minima or saddles. RPBE has no dispersion term, so can put a state that dispersion binds, as it does a large adsorbed molecule, far too high.", "search": "Paths were searched with the potential PET-MAD (PET-MAD-S 1.6, learned from r²SCAN without spin), with D3(BJ) added. From 1 choice of reacting atoms it relaxed 95 poses with the bonds half made, tried to climb from 1 of them to saddles, and drove the bonds from 10 other starts, and found 10 paths, repeats included. One of the lowest paths was then tried in DFT. Each saddle has a negative curvature in DFT, and was followed down on both sides. A lower path, or another reaction altogether, may exist.", "zero_point_terms": "They are harmonic, from the vibrations of 9 atoms at and around the reacting bonds, with all the others held. Each is for r²SCAN+rVV10's own states, and needn't suit a method whose value is between others."}, "known_errors": ["This sort of step missed our check against measurements. Against 6 measured barriers to the desorption of H₂ from Si, Ge and diamond, and of HCl and HBr from Ge, with zero-point terms added and the lowest of our mechanisms for each, r²SCAN+rVV10 was off by 0.33 eV on average (15% of their mean size), and too high in 4. On the same structures the error was 0.34 eV (15%) in HSE06-D3(BJ), 0.43 eV (19%) in rev-vdW-DF2, 0.49 eV (21%) in RPBE. Of 8 differences over 0.3 eV between those cases, r²SCAN+rVV10 had the right sign in 8, and was off by 0.63 eV (39%) on average. Most of the references rest on desorption peaks with an assumed prefactor, and are uncertain by about 15%. The largest misses, on diamond, are each for one mechanism. ", "In 94 random steps of this kind, a second search with two to four times the tries found a path more than 0.1 eV lower, or one with no barrier, in 6, where barriers averaged 1.0 eV. Six slower ones hadn't ended, and neither search can find a mechanism that wasn't among its routes.", "On our structures, mostly of non-metals, VASP's single points repeated 133 of r²SCAN+rVV10's barriers to 0.008 eV on average (1% of their mean size), and 159 reaction energies to 0.012 eV (1%). A finer k-mesh moved such values by under 0.01 eV on average (under 1%), and by 0.17 eV at most.", "Energies are electronic ones, extrapolated to no smearing, with no zero-point, thermal or entropy terms and no spin–orbit coupling. They hold for this slab and coverage, and the slab's size wasn't varied for this case."], "doubts": ["Some of these results are doubtful; see the notes after them."], "reacting_bonds": {"site_and_mechanism": "the two groups join and leave", "bonds_to_form": ["Cl146–H145"], "bonds_to_break": ["Si15–H145"], "bonds_free_to_break_or_stay": ["Si11–Cl146"]}, "outcome": "One saddle was found on the path. The path's largest rise is from the surface before the step to the products apart.", "values": [{"quantity": "barrier", "definition": "The energy of the saddle less that of the surface before the step.", "eV": {"r²SCAN+rVV10": 2.31, "HSE06-D3(BJ)": 2.2, "rev-vdW-DF2": 2.1, "RPBE": 2.07}, "agreement": "The slab's 3 methods with dispersion span 0.21 eV, or 9% of r²SCAN+rVV10's value.", "zero_point_term_to_add_eV": {"r²SCAN+rVV10": -0.05}}, {"quantity": "reverse barrier", "definition": "The energy of the saddle less that of the path's end.", "eV": {"r²SCAN+rVV10": 0.07, "HSE06-D3(BJ)": 0.08, "rev-vdW-DF2": 0.09, "RPBE": 0.05}, "agreement": "The slab's 3 methods with dispersion span 0.02 eV.", "zero_point_term_to_add_eV": {"r²SCAN+rVV10": 0.0}}, {"quantity": "largest rise", "definition": "Each method's own largest rise from one state to a later one, between the reactants and the products, among the states that it calculated. In r²SCAN+rVV10 it's from the surface before the step to the products apart.", "eV": {"r²SCAN+rVV10": 2.65, "HSE06-D3(BJ)": 2.56, "rev-vdW-DF2": 2.38, "RPBE": 2.07}, "agreement": "The slab's 3 methods with dispersion span 0.27 eV, or 10% of r²SCAN+rVV10's value.", "zero_point_term_to_add_eV": {"r²SCAN+rVV10": -0.08}}, {"quantity": "reaction energy", "definition": "The energy of the products apart less that of the surface before the step. It's negative where the step releases energy. The surface after is the lowest of 3 relaxed forms.", "eV": {"r²SCAN+rVV10": 2.65, "HSE06-D3(BJ)": 2.56, "rev-vdW-DF2": 2.38, "RPBE": 2.02}, "agreement": "The slab's 3 methods with dispersion agree on the sign, and span 0.27 eV, or 10% of r²SCAN+rVV10's value. RPBE, without dispersion, has the same sign as r²SCAN+rVV10.", "zero_point_term_to_add_eV": {"r²SCAN+rVV10": -0.08}}, {"quantity": "reaction energy before anything leaves", "definition": "The energy of the path's end less that of the surface before the step.", "eV": {"r²SCAN+rVV10": 2.24, "HSE06-D3(BJ)": 2.12, "rev-vdW-DF2": 2.01, "RPBE": 2.02}, "agreement": "The slab's 3 methods with dispersion agree on the sign, and span 0.23 eV, or 10% of r²SCAN+rVV10's value. RPBE, without dispersion, has the same sign as r²SCAN+rVV10.", "zero_point_term_to_add_eV": {"r²SCAN+rVV10": -0.04}}, {"quantity": "desorption energy of what leaves", "definition": "The energy of the products apart less that of the path's end. It includes the surface's relaxation afterwards, and no barrier to it was searched for.", "eV": {"r²SCAN+rVV10": 0.41, "HSE06-D3(BJ)": 0.44, "rev-vdW-DF2": 0.38, "RPBE": 0.01}, "agreement": "The slab's 3 methods with dispersion agree on the sign, and span 0.06 eV, or 15% of r²SCAN+rVV10's value.", "zero_point_term_to_add_eV": {"r²SCAN+rVV10": -0.04}}], "rate_constants": {"about": "log₁₀ of rates in s⁻¹ over one saddle at one site, by harmonic transition-state theory. Each takes its method's energies, and r²SCAN+rVV10's quantum vibrations of the atoms that the zero-point terms cover, with those under 50 cm⁻¹ raised to that. The spread is that of the methods with dispersion. It isn't the whole error, since tunnelling, other paths, anharmonic motion and the other atoms' entropy are left out. None is given where a barrier is too low for the theory, or from a molecule that the method binds by under 3kT. They haven't been checked against measurements, and aren't rates of growth or etching.", "tables": [{"of": "From the surface before the step over the saddle. The products lie above this saddle, so the whole step can be far slower.", "rates": [{"celsius": 400, "log10_per_second": {"r²SCAN+rVV10": -2.9, "HSE06-D3(BJ)": -2.1, "rev-vdW-DF2": -1.3, "RPBE": -1.1}, "spread_in_decades": 1.6}, {"celsius": 600, "log10_per_second": {"r²SCAN+rVV10": 1.1, "HSE06-D3(BJ)": 1.7, "rev-vdW-DF2": 2.3, "RPBE": 2.4}, "spread_in_decades": 1.2}, {"celsius": 800, "log10_per_second": {"r²SCAN+rVV10": 3.6, "HSE06-D3(BJ)": 4.1, "rev-vdW-DF2": 4.6, "RPBE": 4.7}, "spread_in_decades": 1.0}, {"celsius": 1000, "log10_per_second": {"r²SCAN+rVV10": 5.3, "HSE06-D3(BJ)": 5.7, "rev-vdW-DF2": 6.1, "RPBE": 6.2}, "spread_in_decades": 0.8}]}]}, "notes": ["Some of this surface's bare mixed dimers have Si up, as a row's tilts were started alternating. ", "HSE06-D3(BJ)'s values are less sure, since the program warned of the surface before the step, the saddle, the path's end and the surface after the step (dispersion reference change)."], "states": {"about": "All of these are r²SCAN+rVV10's, unless a key names another method. An atom's number is its place in the cell, and a bonded neighbour is any atom within about 1.3 times the sum of the covalent radii, which at a saddle can be a mere contact. Energies count from the surface before the step, with any arriving gas far away. An imaginary wavenumber is from DFT's curvature along a direction that the optimiser's model gave, so its size is a lower limit. Stiff vibrations are the harmonic ones above 1300 cm⁻¹, of the atoms around the reacting bonds alone. Bader's charges are left out where their basins were doubtful, and on a slab with covalent bonds between like atoms, where their signs can mislead. Löwdin's are on another scale, and are too positive by the electrons that their orbitals miss, as their mean shows. A slab's gap and edges are those of the whole thin slab at its k-points, surface states and underside included, so they aren't the material's own. Those points omit Γ, so they can overstate even the slab's gap, and serve only to compare states. Where a molecule has no bound empty level, its LUMO is a state of its box. The dipole is the whole cell's, and is positive where its positive end is on top.", "in_order": [{"state": "the surface before the step", "is": "a minimum", "energy_eV": 0.0, "lengths_Å": {"Cl146–H145": 3.79, "Si15–H145": 1.49, "Si11–Cl146": 2.09}, "stiff_vibrations_per_cm": [2182], "bonded_neighbours_Å": {"Si11": "Cl146 2.09, Si27 2.35, Ge23 2.39, Ge12 2.51", "Si15": "H145 1.49, Si31 2.34, Si27 2.34, Ge16 2.43", "H145": "Si15 1.49", "Cl146": "Si11 2.09"}, "loewdin_charges_e": {"Si11": 0.38, "Si15": 0.19, "H145": -0.03, "Cl146": -0.25, "mean of all atoms": 0.04}, "gap_eV": {"r²SCAN+rVV10": 0.78, "HSE06-D3(BJ)": 1.15}, "band_edges_from_the_vacuum_eV": {"r²SCAN+rVV10": {"highest_filled": -5.32, "lowest_empty": -4.54}, "HSE06-D3(BJ)": {"highest_filled": -5.47, "lowest_empty": -4.32}}, "dipole_e_Å": -0.32}, {"state": "the path's start", "is": "a minimum", "energy_eV": 0.0, "lengths_Å": {"Cl146–H145": 3.79, "Si15–H145": 1.49, "Si11–Cl146": 2.09}}, {"state": "the saddle", "is": "a saddle", "energy_eV": 2.31, "lengths_Å": {"Cl146–H145": 1.29, "Si15–H145": 3.55, "Si11–Cl146": 2.69}, "angles_deg": {"Si15–H145–Cl146": 109, "Si11–Cl146–H145": 95}, "imaginary_wavenumber_per_cm": 245, "stiff_vibrations_per_cm": [2856], "bonded_neighbours_Å": {"Si11": "Si27 2.34, Ge23 2.37, Ge12 2.47, Cl146 2.69", "Si15": "Si31 2.38, Si27 2.39, Ge16 2.40", "H145": "Cl146 1.29", "Cl146": "H145 1.29, Si11 2.69"}, "loewdin_charges_e": {"Si11": 0.27, "Si15": -0.16, "H145": 0.29, "Cl146": -0.01, "mean of all atoms": 0.03}, "gap_eV": {"r²SCAN+rVV10": 0.81, "HSE06-D3(BJ)": 1.19}, "dipole_e_Å": -0.06}, {"state": "the path's end", "is": "a minimum", "energy_eV": 2.24, "lengths_Å": {"Cl146–H145": 1.32, "Si15–H145": 4.58, "Si11–Cl146": 2.69}, "stiff_vibrations_per_cm": [2413], "bonded_neighbours_Å": {"Si11": "Si27 2.33, Ge23 2.36, Ge12 2.50, Cl146 2.69", "Si15": "Si31 2.38, Si27 2.38, Ge16 2.40", "H145": "Cl146 1.32", "Cl146": "H145 1.32, Si11 2.69"}, "loewdin_charges_e": {"Si11": 0.28, "Si15": -0.13, "H145": 0.25, "Cl146": -0.04, "mean of all atoms": 0.03}, "gap_eV": {"r²SCAN+rVV10": 0.79, "HSE06-D3(BJ)": 1.17}, "dipole_e_Å": -0.13}, {"state": "the surface after the step", "is": "a minimum", "bonded_neighbours_Å": {"Si11": "Si27 2.33, Ge23 2.35, Ge12 2.44", "Si15": "Si31 2.38, Si27 2.39, Ge16 2.40"}, "loewdin_charges_e": {"Si11": 0.27, "Si15": -0.11, "mean of all atoms": 0.04}, "gap_eV": {"r²SCAN+rVV10": 0.79, "HSE06-D3(BJ)": 1.17}, "band_edges_from_the_vacuum_eV": {"r²SCAN+rVV10": {"highest_filled": -5.27, "lowest_empty": -4.49}, "HSE06-D3(BJ)": {"highest_filled": -5.41, "lowest_empty": -4.24}}, "dipole_e_Å": -0.23}, {"state": "the leaving gas", "is": "a molecule of HCl", "lengths_Å": {"Cl146–H145": 1.28}, "stiff_vibrations_per_cm": [2972], "bonded_neighbours_Å": {"H145": "Cl146 1.28", "Cl146": "H145 1.28"}, "loewdin_charges_e": {"H145": 0.28, "Cl146": -0.19, "mean of all atoms": 0.05}, "homo_lumo_gap_eV": {"r²SCAN+rVV10": 7.77, "HSE06-D3(BJ)": 8.29}}]}, "structures": {"about": "Positions in Å of the reacting groups and the atoms that hold them, with the vacuum along +z. The slab is periodic in its plane, so two bonded atoms may be printed a cell apart. The minima and saddles are r²SCAN+rVV10's.", "the path's start": "Si11 8.48 7.75 15.33; Ge12 10.95 7.72 15.80; Si15 8.38 11.55 15.22; Ge16 10.78 11.52 14.81; Ge23 7.83 5.75 14.21; Si27 7.82 9.60 14.05; Si31 7.79 13.44 13.98; H145 8.02 11.59 16.66; Cl146 7.50 7.87 17.17", "the saddle": "Si11 8.64 7.74 14.99; Ge12 10.98 7.75 15.79; Si15 8.25 11.53 15.56; Ge16 10.54 11.55 14.85; Ge23 7.81 5.68 14.18; Si27 7.85 9.73 14.04; Si31 7.83 13.32 14.06; H145 6.49 8.77 16.94; Cl146 7.35 7.89 17.35", "the path's end": "Si11 8.55 7.74 15.00; Ge12 10.91 7.76 15.83; Si15 8.25 11.53 15.56; Ge16 10.53 11.56 14.84; Ge23 7.80 5.67 14.16; Si27 7.84 9.74 14.03; Si31 7.83 13.32 14.05; H145 5.75 7.83 16.61; Cl146 6.95 7.86 17.15"}, "notes_on_the_results": {"doubts": ["At the saddle none of the step's own bonds is clearly forming or breaking: each is either well beyond a bond's length or little changed by the unstable mode, in which H145 moves most. So it's either a very loose saddle or that of another motion on the way, such as a group's turning. Values that rest on it are this path's, and a better path may lie lower."]}, "run_times": ["relaxations with the learned potential PET-MAD and D3(BJ) (146 atoms): 74 s on 8 vCPUs (AMD EPYC).", "r²SCAN+rVV10 relaxation in our DFT code, with the learned potential PET-MAD choosing the steps, 9 runs (144 to 148 atoms): 58 to 457 s each on 16 vCPUs (AMD EPYC, Intel Xeon).", "r²SCAN+rVV10 single point in our DFT code, with a search for lower electronic states, 11 runs (144 to 146 atoms): 207 to 397 s each on 16 vCPUs (AMD EPYC, Intel Xeon).", "search for the step's paths with the learned potential PET-MAD and D3(BJ) (146 atoms): 1,916 s on 16 vCPUs (AMD EPYC).", "r²SCAN+rVV10 search for saddles and their ends in our DFT code, with the learned potential PET-MAD choosing the steps (146 atoms): 1,189 s on 16 vCPUs (AMD EPYC).", "r²SCAN+rVV10 relaxation of a molecule in our DFT code, with the learned potential PET-MAD choosing the steps (2 atoms): 15 s on 8 vCPUs (AMD EPYC).", "r²SCAN+rVV10 single point of a molecule in our DFT code, with a search for lower electronic states (2 atoms): 17 s on 8 vCPUs (AMD EPYC).", "rev-vdW-DF2 single point of a molecule in our DFT code, with a search for lower electronic states (2 atoms): 11 s on 8 vCPUs (AMD EPYC).", "RPBE single point of a molecule in our DFT code, with a search for lower electronic states (2 atoms): 12 s on 8 vCPUs (Intel Xeon).", "HSE06-D3(BJ) single point of a molecule in our DFT code, with a search for lower electronic states (2 atoms): 11 s on 8 vCPUs (AMD EPYC).", "rev-vdW-DF2 single point in our DFT code, with a search for lower electronic states (146 atoms): 267 s on 16 vCPUs (Intel Xeon).", "RPBE single point in our DFT code, with a search for lower electronic states (146 atoms): 143 s on 16 vCPUs (Intel Xeon).", "HSE06-D3(BJ) single point in our DFT code, with a search for lower electronic states (146 atoms): 27 s on one H200.", "rev-vdW-DF2 single points on 3 structures in our DFT code, with a search for lower electronic states (146 atoms): 428 s on 16 vCPUs (Intel Xeon).", "RPBE single points on 3 structures in our DFT code, with a search for lower electronic states (146 atoms): 337 s on 16 vCPUs (Intel Xeon).", "HSE06-D3(BJ) single points on 3 structures in our DFT code, with a search for lower electronic states (146 atoms): 81 s on one H200.", "r²SCAN+rVV10 force constants by finite differences in our DFT code, 4 runs (144 to 146 atoms): 785 to 1,376 s each on 16 vCPUs (AMD EPYC, Intel Xeon).", "r²SCAN+rVV10 force constants by finite differences in our DFT code (2 atoms): 23 s on 8 vCPUs (AMD EPYC)."]}